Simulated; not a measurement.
{"formula": "SrCuGaSi2", "space_group": "I-4m2", "property": "Bader charges", "method": {"name": "r²SCAN, with Bader's analysis of the density", "program": "our DFT code", "known_error": "In our tests on over 100 crystals, our DFT code's and VASP's mean charges of an element differed by 0.01 e in the median, and by about 0.3 e at most, in perchlorates, where our DFT code's match a calculation with all the electrons."}, "notes": ["A Bader charge is not an oxidation state: in a salt it's usually smaller, and in an alloy it also counts how the atoms share the space.", "Our own script averages the atoms' charges, and gives any maximum of the density on a bond between two like atoms of a non-metal or metalloid to those atoms.", "Electrons between the atoms, as in an electride, count as an atom's unless the density has a maximum there."], "values": {"mean_charges_e": {"Sr": 1.36, "Cu": -0.22, "Ga": 0.04, "Si": -0.59}, "mean_basin_volumes_Å3": {"Sr": 17.6, "Cu": 15.9, "Ga": 17.1, "Si": 20.7}}, "structure": {"cell": {"a": 4.289, "c": 10.02}, "sites": [["Sr", "2a", 0, 0, 0], ["Cu", "2c", 0, 0.5, 0.25], ["Ga", "2d", 0, 0.5, 0.75], ["Si", "4e", 0, 0, 0.3807]], "relaxed_in": "r²SCAN", "starting_structure": "a calculated one from the Alexandria database"}, "ground_state": {"method": "r²SCAN", "program": "our DFT code", "energy_above_hull_meV_per_atom": 50, "magnetic_order": "none"}, "run_times": {"this_property": ["Our DFT code, r²SCAN single point with Bader charges (5 atoms, 972 k-points): 15 s on 4 vCPUs (AMD EPYC)."]}}